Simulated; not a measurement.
{"formula": "SrPd4Ge12", "space_group": "Im-3", "property": "electric field gradients and quadrupole couplings", "method": {"name": "r²SCAN", "program": "our DFT code", "known_error": "In our tests on 74 crystals, 83 quadrupole couplings of various elements lay typically 10% from the measured ones, and within 25% four times in five, though small ones can be far off."}, "notes": ["The gradients are for atoms at rest. Vzz is the tensor's principal value of largest size. A coupling is the size of eQVzz/h, for the isotope's tabulated quadrupole moment Q (Stone, IAEA, INDC(NDS)-0833, 2021).", "The gradient at Pd is what is left of large parts that cancel. In our repeats of gradients over 0.3 × 10²¹ V/m² that passed our other checks, our DFT code's and VASP's sizes differed by over a quarter at 3 of 36 sites of Pd and 12 of 55 of Pt."], "caution": "Some of these results are doubtful; see the notes after them.", "structure": {"cell": {"a": 8.683}, "sites": [["Sr", "2a", 0, 0, 0], ["Pd", "8c", 0.25, 0.25, 0.25], ["Ge", "24g", 0, 0.1512, 0.3559]], "relaxed_in": "r²SCAN", "starting_structure": "a calculated one from the Alexandria database"}, "values": {"sites": {"Sr": {"Vzz_1e21_V_per_m2": 0.0}, "Pd": {"Vzz_1e21_V_per_m2": 0.73, "asymmetry": 0.0, "isotope": "105Pd", "quadrupole_coupling_size_MHz": 11.7, "highest_NQR_line_MHz": 3.51}, "Ge": {"Vzz_1e21_V_per_m2": 5.1, "asymmetry": 0.58, "Vzz_axis": "along ⟨100⟩ (towards a neighbouring Ge)", "isotope": "73Ge", "quadrupole_coupling_size_MHz": 24.1, "highest_NQR_line_MHz": 3.91}}}, "ground_state": {"method": "r²SCAN", "program": "our DFT code", "energy_above_hull_meV_per_atom": 108, "magnetic_order": "none"}, "notes_on_the_results": {"notes": ["By Löwdin's projections, Ge's p orbital along the axis of Vzz holds 0.80 electrons, and the two across it 0.89 each on average. These counts move charge from anions to cations, so they compare only between sites with like neighbours, and to about 0.03 electron. In our tests an imbalance of under 0.2 electron followed the gradient poorly.", "At Pd, a coarser mesh of k-points may change the gradient by up to a quarter, or by 0.04 × 10²¹ V/m² where it is small."]}, "run_times": {"this_property": ["Our DFT code, r²SCAN single point with electric field gradients (17 atoms, 9×9×9 k-mesh): 16 s on 16 vCPUs (Intel Xeon).", "Our DFT code, r²SCAN single point with electric field gradients (17 atoms, 256 k-points): 50 s on 4 vCPUs (Intel Xeon).", "Our DFT code, r²SCAN single point (17 atoms, 256 k-points): 64 s on 4 vCPUs (Intel Xeon).", "Together these used 12 vCPU-minutes."]}}